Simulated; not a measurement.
{"formula": "Y6C2NSe3", "space_group": "C2/m", "property": "orbital make-up of the electronic states", "method": {"name": "r²SCAN, with Löwdin's projections of the states", "program": "our DFT code", "known_error": "In our tests on 61 crystals, our DFT code and VASP agreed within 0.05 eV on a centre and 1 point on a share nine times in ten, but another choice of orbitals often changes a share by 10 to 60% of itself, and typically moves a centre by 0.1 eV, or by 0.3 for an early metal's d and 0.7 for a metal's p."}, "notes": ["Our DFT code projects the states on free atoms' orbitals, made orthogonal by Löwdin's method, and our own script averages over energy, so counts and shares are approximate.", "A shell's centre is the mean energy of the middle 80% of its filled states, over all its element's atoms, and its marks are the means around their 10% and 90% points. Its count includes its share of the bonds, so a formally empty shell has one too.", "What a shell has below the lowest energy that is counted, as in the 2s bands of N, O and F, is left out, so its count can be short.", "Energies are from the Fermi level, and states are counted down to −12 eV. A shell may have gaps between its marks, so its centre is a mean and needn't be a level. Weight in a distant band can pull a mark far out, and the centre too.", "Densities of states are of both spins, and are converged to about 5%, except beside narrow peaks and in dips. Those at the Fermi level are averaged over about 0.1 eV, so beside a steep edge they take in its tail.", "The rest of the states lies in shells that aren't named, such as most elements' outer s, or in no orbital, as between the atoms. Most metals' empty p shells aren't projected on, so their neighbours' counts and shares take in part of that weight.", "The d shell of Y is wide enough to take in part of the neighbours' states, so its weight in the filled states and at the Fermi level can be too high.", "These states are calculated without spin–orbit coupling, which would split Se 4p."], "structure": {"cell": {"a": 6.47, "b": 11.207, "c": 6.87, "beta": 108.3}, "sites": [["Y", "4i", 0.2657, 0, 0.797], ["Y", "8j", 0.2342, 0.1666, 0.2026], ["C", "4g", 0, 0.3332, 0], ["N", "2a", 0, 0, 0], ["Se", "2d", 0, 0.5, 0.5], ["Se", "4h", 0, 0.1669, 0.5]], "relaxed_in": "r²SCAN", "starting_structure": "a calculated one from the Alexandria database"}, "values": {"filled_shells": {"Y 4d": {"electrons_per_atom": 1.7, "centre_eV": -3.19, "lower_mark_eV": -6.9, "upper_mark_eV": -1.2}, "C 2p": {"electrons_per_atom": 3.4, "centre_eV": -2.07, "lower_mark_eV": -3.0, "upper_mark_eV": -1.7}, "N 2p": {"electrons_per_atom": 4.2, "centre_eV": -3.4, "lower_mark_eV": -4.2, "upper_mark_eV": -2.7}, "Se 4p": {"electrons_per_atom": 4.7, "centre_eV": -4.25, "lower_mark_eV": -5.5, "upper_mark_eV": -2.7}}, "states_at_the_fermi_level_per_eV_per_atom": 0.19, "mean_states_per_eV_per_atom_in_ranges_from_the_fermi_level": {"−1.5 to 0 eV": 0.067, "−0.3 to 0 eV": 0.15, "0 to 0.3 eV": 0.24, "0 to 1.5 eV": 0.28}, "shares_at_the_fermi_level_percent": {"Y 4d": 86, "Se 4p": 6, "C 2p": 4, "N 2p": 1, "the rest": 3}, "states_at_the_fermi_level_per_eV_per_atom_of_its_element": {"Y 4d": 0.33, "C 2p": 0.051, "N 2p": 0.032, "Se 4p": 0.043}}, "ground_state": {"method": "r²SCAN", "program": "our DFT code", "energy_above_hull_meV_per_atom": 7, "magnetic_order": "none"}, "notes_on_the_results": {"notes": ["Within 1.5 eV of the Fermi level the density of states, per eV and atom and averaged over about 0.1 eV, is highest (0.35) at +0.70 eV. Unaveraged, it is under 0.002, as in a gap or a very light band, from about −1.19 to −0.89 eV."]}, "run_times": {"this_property": ["Our DFT code, r²SCAN single point with density of states (12 atoms, 294 k-points, 1,440-point k-mesh for the density of states): 52 s on 16 vCPUs (AMD EPYC)."]}}